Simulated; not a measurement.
{"formula": "TaSe3", "space_group": "P2_1/m", "property": "plasma frequency and Fermi velocity", "method": {"name": "r²SCAN+rVV10", "program": "The DFT code and BoltzTraP2 26.3.1", "known_error": "In our tests on 28 metals, its plasma frequencies missed the measured ones by 13% in the median and were mostly too high, most of all in the magnets Fe and FeSn, at 1.7 and 2.6 times the measured."}, "notes": ["BoltzTraP2 interpolated the bands from 819 irreducible k-points. The sums over the Fermi surface are at 300 K, without spin–orbit coupling. The plasma frequency is Drude's, unscreened. All electrons are taken to have one mean free path λ, which isn't calculated. Correlations that make electrons heavier are left out."], "structure": {"cell": {"a": 10.074, "b": 3.488, "c": 15.569, "beta": 108.06}, "sites": [["Ta", "2e", 0.0341, 0.25, 0.3823], ["Ta", "2e", 0.3346, 0.25, 0.0396], ["Ta", "2e", 0.3894, 0.25, 0.7056], ["Se", "2e", 0.123, 0.25, 0.5667], ["Se", "2e", 0.4068, 0.25, 0.2244], ["Se", "2e", 0.4623, 0.25, 0.9067], ["Se", "2e", 0.5811, 0.25, 0.4136], ["Se", "2e", 0.7567, 0.25, 0.5852], ["Se", "2e", 0.7762, 0.25, 0.2525], ["Se", "2e", 0.8249, 0.25, 0.0753], ["Se", "2e", 0.8386, 0.25, 0.9249], ["Se", "2e", 0.938, 0.25, 0.7373]], "relaxed_in": "r²SCAN+rVV10", "starting_structure": "a calculated one from the Materials Project"}, "values": {"plasma_frequency_eV": 1.94, "rms_fermi_velocity_1e5_m_per_s": 4.54, "resistivity_times_mean_free_path_1e-16_ohm_m2": 60.3, "lowest_plasma_frequency_eV": 0.62, "highest_plasma_frequency_eV": 3.15, "resistivity_times_mean_free_path_along_best_axis_1e-16_ohm_m2": 23.1, "resistivity_times_mean_free_path_along_worst_axis_1e-16_ohm_m2": 514}, "ground_state": {"method": "r²SCAN+rVV10", "program": "dft", "energy_above_hull_meV_per_atom": 11, "magnetic_order": "none"}, "notes_on_the_results": {"notes": ["The plasma frequency is 3.15 eV along b, 0.98 along a and 0.62 normal to the ab plane, with a root mean square of 1.94.", "The resistivity times λ is 23.1 × 10⁻¹⁶ Ω m² along b, 219 along a and 514 normal to the ab plane, with a harmonic mean of 60.3.", "The remaining notes are on the crystal's structure and ground state.", "The crystal lies 11 meV per atom above another structure of this formula, one from the Materials Project in space group P2_1/m too but with its atoms arranged differently."]}, "run_times": {"this_property": ["r²SCAN+rVV10 single point with band energies, 7 runs (24 atoms, 84 k-points): from 30 s (bands at 50 k-points) to 2.6 min (bands at 819 k-points) on 16 vCPUs (AMD EPYC), summing to 8.9 min.", "BoltzTraP2, band interpolation and Boltzmann transport, 4 runs (24 atoms, 7 bands): from 2 s (50 irreducible k-points) to 4 s (819 irreducible k-points) on 4 vCPUs (AMD EPYC), summing to 10 s.", "Together these used 2.4 vCPU-hours."]}}